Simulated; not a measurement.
{"subject": "Segregation of Sn in place of Ni to the Σ3 (112)[1-10] symmetric tilt boundary of NiAl (CsCl type)", "series": ["Guests in place of Ni at the Σ3 (112)[1-10] symmetric tilt boundary of NiAl (CsCl type), in which the guest changes", "Sn in place of Ni at the grain boundaries of NiAl (CsCl type), in which the boundary changes"], "method": "Plane-wave PAW r²SCAN, at a cutoff of 480 eV, with no spin–orbit coupling, zero-point energy or entropy. The periodic cell has 176 sites and one guest for every 0.80 nm² of the boundary, 9.5 Å from its images. Its size is fixed, and its second boundary, whose atoms are held, is 13.0 Å away. The learned potential PET-MAD proposed forms at the boundary from 33 starts. r²SCAN relaxed 4 of those forms, mostly the likeliest to be lowest. The perfect crystal, in a cell of 128 sites, was searched likewise. Throughout, the perfect crystal included, the guest replaces one Ni atom. It may prefer another sort of site, which isn't compared here. A guest beside a vacancy wasn't tried, and a large one may lie lower there. Relaxations ran to 0.015 eV/Å, looser than the program's default, on 5 k-points with a Gaussian smearing of 0.25 eV. Each energy is a single point on 29 k-points, at a smearing of 0.15 eV, with a search for lower electronic states, extrapolated to no smearing. In those the program solves a few k-points and interpolates to the rest, which isn't its default, and the search's trials take a coarser mesh. The other cells' meshes are about as dense. The other methods are such single points on r²SCAN's lowest structures, scaled to their own volume of NiAl: PBEsol (360 eV, lengths × 0.9993) and RPBE (360 eV, lengths × 1.0186). Neighbours are an element's atoms up to 1.25 times as far as its nearest. A Bader charge is left out where the program warned that the basins are ill-defined. A segregation energy is a form's energy less that of the guest's lowest form in the perfect crystal, so a negative one means that the boundary binds it. Whether the guest would dissolve or precipitate isn't tested.", "known_errors": "In our tests on 6 cases in conducting compounds, twice the area moved the lowest segregation energy by 0.03 eV on average (3% of the mean size, and at most 0.05 eV), and the change in the work of separation by 0.02 eV on average (2% of the mean size, and at most 0.03 eV). Harder searches on other potentials found a form over 0.05 eV lower, in the bulk or at the boundary, in 1 of 20 random cases, and on the faces in 1 of 20. The wider cells were of NiAl, RuAl and TiN, the searches were in those, ZrN and TaN, and neither had a silicide or an antisite.", "lab_check": "Too few measurements could be compared to pass or fail our segregation energies in conducting compounds. Against the only one, a loosely measured free energy in NiAl, r²SCAN bound the guest too strongly, by 438% of the measured size.", "clean_boundary": {"method": "r²SCAN", "crystal": "CsCl type", "sigma": 3, "disorientation_deg": 60.0, "energy_J_m2": 0.427, "excess_volume_A": 0.12, "work_of_separation_J_m2": 3.9, "roomiest_hole_radius_A": 1.81, "roomiest_hole_radius_in_the_bulk_A": 1.6, "repeat_in_coincidence_cells": 1, "found_by": "A search of 1,011 trials on interatomic potentials, ranked by the learned PET-MAD, varied the grains' slide, the boundary's number of atoms and its repeat, at the crystal's composition. r²SCAN relaxed the lowest candidates, and this is the lowest of those that ended soundly, or the simplest that ties with it."}, "in_the_perfect_crystal": [{"form": "in place of Ni", "r²SCAN": {"site_without_the_guest": {"neighbours": "8 Al at a mean 2.48 Å and 6 Ni at a mean 2.86 Å", "Voronoi_volume_A3": 11.7}, "guest_to_neighbours_A": {"Al": [2.68, 2.68, 2.68, 2.68, 2.68, 2.68, 2.68, 2.68], "Ni": [2.83, 2.83, 2.84, 2.84, 2.84, 2.84]}, "guest_Voronoi_volume_A3": 13.7, "largest_move_of_the_host_A": 0.2, "guest_Bader_charge_e": -1.24}}], "at_the_boundary": [{"form": "in place of Ni, 1.3 Å from the plane", "such_places_per_nm2": 9.96, "r²SCAN": {"site_without_the_guest": {"neighbours": "7 Al at a mean 2.49 Å and 6 Ni at a mean 2.80 Å", "Voronoi_volume_A3": 12.0}, "guest_to_neighbours_A": {"Ni": [2.47, 2.76, 2.76, 2.92, 2.92, 2.96], "Al": [2.63, 2.7, 2.7, 2.71, 2.71, 2.71, 2.8]}, "guest_Voronoi_volume_A3": 14.0, "largest_move_of_the_host_A": 0.25, "segregation_energy_eV": -0.76}}, {"form": "in place of Ni, on the plane (the roomiest site)", "such_places_per_nm2": 4.98, "r²SCAN": {"site_without_the_guest": {"neighbours": "8 Al at a mean 2.52 Å and 6 Ni at a mean 2.88 Å", "Voronoi_volume_A3": 12.3}, "guest_to_neighbours_A": {"Al": [2.58, 2.72, 2.73, 2.73, 2.78, 2.78, 2.78, 2.78], "Ni": [2.76, 2.76, 2.76, 2.76, 2.93, 2.93]}, "guest_Voronoi_volume_A3": 14.1, "largest_move_of_the_host_A": 0.25, "guest_Bader_charge_e": -1.11, "segregation_energy_eV": -0.51}}, {"form": "in place of Ni, 2.4 Å from the plane", "such_places_per_nm2": 9.96, "r²SCAN": {"site_without_the_guest": {"neighbours": "8 Al at a mean 2.48 Å and 6 Ni at a mean 2.88 Å", "Voronoi_volume_A3": 11.8}, "guest_to_neighbours_A": {"Al": [2.63, 2.65, 2.66, 2.66, 2.69, 2.71, 2.71, 2.75], "Ni": [2.74, 2.74, 2.79, 2.92, 2.93, 2.98]}, "guest_Voronoi_volume_A3": 13.8, "largest_move_of_the_host_A": 0.29, "segregation_energy_eV": 0.12}}, {"form": "in place of Ni, 3.6 Å from the plane (the tightest site)", "such_places_per_nm2": 9.96, "r²SCAN": {"site_without_the_guest": {"neighbours": "8 Al at a mean 2.47 Å and 6 Ni at a mean 2.86 Å", "Voronoi_volume_A3": 11.6}, "guest_to_neighbours_A": {"Al": [2.62, 2.65, 2.66, 2.68, 2.68, 2.68, 2.68, 2.68], "Ni": [2.78, 2.8, 2.8, 2.85, 2.89, 2.89]}, "guest_Voronoi_volume_A3": 13.6, "largest_move_of_the_host_A": 0.24, "segregation_energy_eV": 0.27}}], "lowest_form": {"segregation_energy_eV": {"r²SCAN": -0.76, "PBEsol": -0.73, "RPBE": -0.67}, "agreement": "The methods agree on the sign. In r²SCAN, PBEsol and RPBE the boundary binds the guest. They span 0.09 eV, or 12% of the largest."}, "cohesion": {"method": "The cell is parted at a weak cut, though not the weakest, by 13 Å of vacuum, with a dipole correction, and relaxed. The change in the work of separation is the guest's energy on the faces less that in its lowest form at the boundary (Rice and Wang's measure), so a positive one strengthens it and a negative one embrittles it. This is ideal brittle parting, with no plasticity, and it matters only as far as the guest gathers there. r²SCAN relaxed 3 of the potential's forms on the faces.", "lab_check": "Too few measurements could be compared to pass or fail our changes to cohesion in conducting compounds. r²SCAN had the right sign for 0 of 2 guests that mechanical tests find to strengthen NiAl's boundaries, or for 2 of 2 with the guest left where the cut finds it. No other compound was checked.", "with_the_guest_in_its_lowest_form_on_or_just_under_either_face": {"form": "1.4 Å beyond the outermost plane of a face that ends in Al and Ni, with one Ni site left empty on the other face", "r²SCAN": {"site_without_the_guest": {"neighbours": "5 Al at a mean 2.41 Å and 3 Ni at a mean 2.73 Å"}, "guest_to_neighbours_A": {"Ni": [2.57, 2.57, 2.82], "Al": [2.93, 3.12, 3.12]}, "largest_move_of_the_host_A": 0.16, "guest_Bader_charge_e": 0.15, "change_in_work_function_eV": 0.18, "segregation_energy_eV": -4.52}, "change_in_work_of_separation_eV_per_guest": {"r²SCAN": -3.76, "PBEsol": -3.54, "RPBE": -3.28}, "at_this_coverage": {"r²SCAN": {"J_m2": -0.75, "percent_of_the_clean_work": -19.2}}, "agreement": "The methods agree on the sign. In r²SCAN, PBEsol and RPBE it lowers the work of this parting, which may not be the easiest. They span 0.48 eV, or 13% of the largest."}, "with_the_guest_left_where_that_cut_finds_it": "the same form"}, "structure": {"about": "The lowest form at the boundary, relaxed in r²SCAN, in Å, from the guest outwards. The boundary is normal to z.", "cell": [[8.1, 4.96, 0.0], [-8.1, 4.96, 0.0], [0.0, 0.0, 25.951]], "atoms": "Sn 0.00 0.00 0.00; Ni 0.00 -0.13 2.47; Al 0.00 2.62 -0.28; Al 2.22 -1.00 1.17; Al -2.22 -1.00 1.17; Al 0.00 -2.70 -0.27; Al 2.15 0.81 -1.44; Al -2.15 0.81 -1.44; Ni 2.05 1.52 1.03; Ni -2.05 1.52 1.03; Al 0.00 -0.94 -2.64; Ni 2.00 -1.69 -1.29; Ni -2.01 -1.69 -1.29; Ni 0.00 1.56 -2.52; Al 0.00 2.36 2.36; Al 0.00 -2.60 2.37; Ni -4.06 -0.04 -0.21; Ni 4.06 -0.04 -0.21; Ni 2.05 3.26 -1.33; Ni -2.05 3.26 -1.33; Al 2.04 0.71 3.46; Al -2.04 0.71 3.46; Ni 2.02 -3.43 1.05; Ni -2.02 -3.43 1.05; Ni 2.02 -0.06 -3.71; Ni -2.02 -0.05 -3.71; Ni 0.00 -3.40 -2.55; Ni 2.03 -1.78 3.47; Ni -2.03 -1.78 3.47; Al 4.06 2.41 -0.26; Al -4.06 2.41 -0.27; Ni 4.10 -0.08 2.36; Ni -4.10 -0.08 2.36; Al 0.00 -0.96 4.69; Al 0.00 4.07 -2.56; Al 4.05 -0.89 -2.53; Al -4.05 -0.89 -2.53; Al 2.02 2.43 -3.70; Al -2.02 2.43 -3.70; Ni 0.00 1.51 4.64; Al 2.01 -2.54 -3.70; Al -2.01 -2.54 -3.70; Ni 0.00 4.93 -0.23; Al 0.00 0.76 -4.88; Ni 2.02 3.20 3.41; Ni -2.02 3.20 3.41; Ni 4.10 1.59 -2.57; Ni -4.10 1.59 -2.58; Ni 0.00 -1.75 -4.91; Al 4.03 2.35 2.38; Al -4.03 2.35 2.38; Ni 0.00 4.87 2.31; Ni 0.00 -3.45 4.66; Ni 0.00 3.24 -4.88; Al 0.00 4.01 4.62; Ni 2.04 -0.12 5.81; Ni -2.04 -0.12 5.81; Al 6.07 -0.94 1.06; Al -6.07 -0.94 1.06; Al 4.06 -0.95 4.64; Al -4.06 -0.95 4.64; Al 6.07 0.76 -1.36; Al -6.07 0.76 -1.36; Ni 4.07 1.52 4.65; Ni -4.07 1.52 4.66; Al 4.05 0.76 -4.89; Al -4.05 0.76 -4.89; Al 2.03 -0.89 -6.04; Al -2.03 -0.89 -6.04; Al 0.00 -4.21 -4.89; Ni 4.04 -1.73 -4.85; Ni -4.04 -1.73 -4.85; Al 2.02 2.36 5.79; Al -2.02 2.36 5.79; Ni 2.02 1.60 -6.05; Ni -2.02 1.60 -6.05; Al 2.02 -2.60 5.82; Al -2.02 -2.60 5.82; Al 0.00 0.70 6.98; Al 6.10 0.71 3.46; Al -6.10 0.71 3.46; Ni 6.07 -0.06 -3.71; Ni -6.07 -0.06 -3.71; Ni 0.00 -1.79 6.98; Ni 0.00 -0.08 -7.21; Ni 2.02 -3.37 -6.06; Ni -2.02 -3.37 -6.06; Al 0.00 2.39 -7.22; Ni 0.00 3.17 6.94; Al 0.00 -2.57 -7.23; Al 4.06 0.70 6.98; Al -4.06 0.70 6.98; Al 0.00 -4.26 6.99; Ni 4.06 -1.79 6.95; Ni -4.06 -1.79 6.95; Ni 4.05 -0.07 -7.21; Ni -4.05 -0.07 -7.21; Ni 6.08 -0.13 5.81; Ni -6.09 -0.12 5.81; Al 2.03 -0.93 8.13; Al -2.03 -0.93 8.13; Ni 2.03 1.55 8.15; Ni -2.03 1.55 8.15; Al 6.07 -0.89 -6.03; Al -6.07 -0.89 -6.03; Al 4.05 2.40 -7.21; Al -4.05 2.40 -7.21; Al 2.03 0.73 -8.37; Al -2.03 0.73 -8.37; Ni 0.00 4.87 -7.20; Ni 2.03 -1.73 -8.35; Ni -2.03 -1.73 -8.35; Ni 2.02 -3.41 8.17; Ni -2.02 -3.41 8.17; Ni 2.03 3.23 -8.35; Ni -2.03 3.23 -8.35; Ni 0.00 -0.11 9.30; Al 0.00 -0.93 -9.55; Al 0.00 2.37 9.31; Al 0.00 -2.59 9.32; Ni 0.00 1.54 -9.57; Ni 4.05 -0.10 9.31; Ni -4.05 -0.10 9.31; Ni 0.00 -3.42 -9.58; Al 6.08 -0.94 8.13; Al -6.08 -0.94 8.13; Al 0.00 4.03 -9.55; Al 6.07 0.73 -8.37; Al -6.07 0.73 -8.37; Al -4.05 -0.93 -9.55; Al 4.05 -0.93 -9.55; Al -4.05 2.37 9.31; Al 4.05 2.37 9.31; Ni 0.00 4.85 9.31; Ni 4.05 1.54 -9.57; Ni -4.05 1.54 -9.58; Al 2.03 0.71 10.47; Al -2.03 0.71 10.47; Ni 2.03 -1.75 10.45; Ni -2.03 -1.75 10.45; Ni -2.02 -0.14 -10.66; Ni 2.03 -0.14 -10.66; Al -2.02 2.37 -10.62; Al 2.03 2.37 -10.62; Al 2.02 -2.59 -10.62; Al -2.02 -2.59 -10.62; Ni -2.02 3.21 10.45; Ni 2.02 3.21 10.45; Al 0.00 -0.93 11.65; Ni 0.00 1.53 11.68; Al 0.00 0.73 -11.92; Ni 0.00 -1.75 -11.92; Al 6.07 0.71 10.48; Al -6.08 0.71 10.48; Ni 0.00 -3.43 11.68; Ni -6.07 -0.14 -10.66; Ni 6.08 -0.14 -10.66; Al 0.00 4.02 11.65; Ni 0.00 3.21 -11.92; Al -4.05 -0.94 11.65; Al 4.05 -0.94 11.65; Ni 4.05 1.53 11.68; Ni -4.05 1.53 11.68; Al -4.05 0.73 -11.92; Al 4.05 0.73 -11.92; Al 0.00 -4.23 -11.92; Ni 4.05 -1.75 -11.92; Ni -4.05 -1.75 -11.92; Ni -2.02 -0.14 12.77; Ni 2.03 -0.14 12.77; Al -2.02 2.37 12.72; Al 2.03 2.37 12.72; Al 2.02 -2.59 12.72; Al -2.02 -2.59 12.72; Ni -6.07 -0.14 12.77; Ni 6.08 -0.14 12.77"}, "run_times": ["relaxations with the learned potential PET-MAD, which propose the guest's sites, 3 runs (128 to 176 atoms): 68 to 289 s each on 16 vCPUs (AMD EPYC).", "r²SCAN relaxation, 9 runs (128 to 176 atoms): 86 to 403 s each on 8 vCPUs (AMD EPYC).", "r²SCAN single point, with a search for lower electronic states, in the DFT code, 7 runs (128 to 176 atoms): 30 to 74 s each on one H200.", "PBEsol stresses of the perfect crystal, for its lattice, in the DFT code (2 atoms): 5 s on 16 vCPUs (AMD EPYC).", "PBEsol single point, with a search for lower electronic states, in the DFT code, 3 runs (128 to 176 atoms): 23 to 28 s each on one H200.", "PBEsol single point, with a search for lower electronic states, in the DFT code, 3 runs (128 to 176 atoms): 56 to 456 s each on 16 vCPUs (AMD EPYC).", "RPBE stresses of the perfect crystal, for its lattice, in the DFT code (2 atoms): 7 s on 16 vCPUs (AMD EPYC).", "RPBE single point, with a search for lower electronic states, in the DFT code, 3 runs (128 to 176 atoms): 22 to 26 s each on one H200.", "RPBE single point, with a search for lower electronic states, in the DFT code, 3 runs (128 to 176 atoms): 88 to 394 s each on 16 vCPUs (AMD EPYC).", "r²SCAN single point, with a search for lower electronic states, in the DFT code, 2 runs (176 atoms): 51 to 53 s each on one H100.", "r²SCAN relaxation, 3 runs (176 atoms): 12 to 14 s each on one H100.", "r²SCAN relaxation (176 atoms): 19 s on one H200."]}